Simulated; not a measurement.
{"formula": "CaZrAs", "space_group": "I4/mmm", "property": "orbital make-up of the electronic states", "method": {"name": "r²SCAN, with Löwdin's projections of the states", "program": "our DFT code", "known_error": "In our tests on 61 crystals, our DFT code and VASP agreed within 0.05 eV on a centre and 1 point on a share nine times in ten, but another choice of orbitals often changes a share by 10 to 60% of itself, and typically moves a centre by 0.1 eV, or by 0.3 for an early metal's d and 0.7 for a metal's p."}, "notes": ["Our DFT code projects the states on free atoms' orbitals, made orthogonal by Löwdin's method, and our own script averages over energy, so counts and shares are approximate.", "A shell's centre is the mean energy of the middle 80% of its filled states, over all its element's atoms, and its marks are the means around their 10% and 90% points. Its count includes its share of the bonds, so a formally empty shell has one too.", "Energies are from the Fermi level, and states are counted down to −17 eV. A shell may have gaps between its marks, so its centre is a mean and needn't be a level. Weight in a distant band can pull a mark far out, and the centre too.", "Densities of states are of both spins, and are converged to about 5%, except beside narrow peaks and in dips. Those at the Fermi level are averaged over about 0.1 eV, so beside a steep edge they take in its tail.", "The rest of the states lies in shells that aren't named, such as most elements' outer s, or in no orbital, as between the atoms. Most metals' empty p shells aren't projected on, so their neighbours' counts and shares take in part of that weight.", "The empty d shell of Ca is projected on for the shares, and not for the counts.", "The d shell of Ca is wide enough to take in part of the neighbours' states, so its weight at the Fermi level can be too high."], "values": {"filled_shells": {"Zr 4d": {"electrons_per_atom": 3.3, "centre_eV": -1.69, "lower_mark_eV": -4.9, "upper_mark_eV": -0.3}, "As 4s": {"electrons_per_atom": 1.7, "centre_eV": -11.35, "lower_mark_eV": -11.7, "upper_mark_eV": -10.2}, "As 4p": {"electrons_per_atom": 4.4, "centre_eV": -3.36, "lower_mark_eV": -4.5, "upper_mark_eV": -2.1}}, "states_at_the_fermi_level_per_eV_per_atom": 0.67, "mean_states_per_eV_per_atom_in_ranges_from_the_fermi_level": {"−1.5 to 0 eV": 0.54, "−0.3 to 0 eV": 0.61, "0 to 0.3 eV": 0.69, "0 to 1.5 eV": 0.63}, "shares_at_the_fermi_level_percent": {"Zr 4d": 60, "Ca 3d": 21, "As 4p": 4, "the rest": 15}, "states_at_the_fermi_level_per_eV_per_atom_of_its_element": {"Ca 3d": 0.42, "Zr 4d": 1.21, "As 4s": 0.008, "As 4p": 0.079}}, "structure": {"cell": {"a": 4.168, "c": 16.059}, "sites": [["Ca", "4e", 0, 0, 0.1758], ["Zr", "4c", 0, 0.5, 0], ["As", "4e", 0, 0, 0.3717]], "relaxed_in": "r²SCAN", "starting_structure": "a calculated one from the Alexandria database"}, "ground_state": {"method": "r²SCAN", "program": "our DFT code", "energy_above_hull_meV_per_atom": 113, "magnetic_order": "none"}, "notes_on_the_results": {"notes": ["Within 1.5 eV of the Fermi level the density of states, per eV and atom and averaged over about 0.1 eV, is highest (0.95) at +0.75 eV. It stays above half of that from −0.58 to +1.03 eV. Within 1.5 eV of the Fermi level it is lowest (0.32) at the lower end of that range."]}, "run_times": {"this_property": ["Our DFT code, r²SCAN single point with density of states, 2 runs (6 atoms, 9×9×9 k-mesh, 16×16×16 k-mesh for the density of states): 22 to 24 s each on 16 vCPUs (Intel Xeon).", "Of these, the runs added for the analysis of the shells (methods run: r²SCAN) used 5.9 vCPU-minutes.", "Of these, the runs added for the analysis of the Fermi level (methods run: r²SCAN) used 6.4 vCPU-minutes.", "A calculation may also rest on runs that weren't added for it."]}}